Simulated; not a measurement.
{"material": "5 layers of H-MoTe₂, stacked as AbA CaC AbA CaC AbA", "series": ["5 layers of H-MoTe₂: the stacking changes", "H-MoTe₂ in alternating (ABA) stacking: the number of layers changes"], "method": "Plane-wave PAW DFT in VASP, with static nuclei and a dipole correction, for a free-standing stack. It's relaxed in r²SCAN+rVV10 at 380 eV and 12×12 k-points, and again in each of rev-vdW-DF2, optB86b-vdW and LDA, on that method's own lattice. The lattice is the lone layer's. HSE06-D3(BJ) gives single points on the r²SCAN+rVV10 structures, at 350 eV and 6×6 k-points. Levels are generalised Kohn–Sham ones, on the mesh and the lines of symmetry, or for HSE06 on its mesh and at the main method's edges and valleys. Spin–orbit coupling is left out unless it's named, and starts with spin were tried in r²SCAN+rVV10. Each layer's type of structure is assumed, and it may never have been made in that form. The stacking is chosen, and keeps its threefold symmetry. It needn't be the lowest. The FFT grids are set by hand, so that compared runs share them, and VASP warns wherever one is under its accurate size.", "definitions": "A stacking's letters are its planes' sites from the bottom, with capitals for the anions and a space between layers. Two layers are parallel if the sites run the same way from the first plane of each to its second. The binding energy is against the layers alone on the same lattice, per area of one interface, and a spacing is between the facing planes of atoms. The potential's step is the electrostatic potential in the vacuum above less that below, and so is positive where the dipole points up. An electron's vacuum level is that much higher below than above. The polarisation is the dipole per area, which is ε₀ times the step. The moved electrons are those that cross the middle of a gap as the layers are put together.", "known_errors": ["Against measurements, r²SCAN+rVV10's mean absolute error, as a share of their mean, is 16% for the steps of BN's and four dichalcogenides' parallel stacks of 2 to 6 layers (chiefly Wang et al., arXiv:2108.07659, and Cao et al., arXiv:2407.20303; 14 values, mostly too low; 18% in changes between like cases, with 13 of 16 the right way; mark met); 0.3% for hexagonal layers' lattice constants, against their bulk crystals' (11 values, mostly too high; 2.2% in changes between like cases, with 53 of 53 the right way; mark met); 1.6% for the distances between layers' middles, against their bulk crystals' (13 values, mostly too high; 3.4% in changes between like cases, with 67 of 67 the right way; mark met). The marks are our own, and were set beforehand.", "r²SCAN+rVV10's steps are 10% off measured ones in bilayers and 20% in thicker stacks, for BN and dichalcogenides. It puts MoS₂'s above those of WS₂, MoSe₂ and WSe₂, where the one study of all four puts it lowest.", "The LDA has no long-range dispersion. Its binding energies in an early sample of bilayers differ from r²SCAN+rVV10's by 34% (144 cases, mostly below, and 50% at worst).", "Band edges and gaps weren't checked against measurements. These methods' gaps, HSE06's included, are usually under a free layer's quasiparticle gap."], "layers": [{"layer": "H-MoTe₂", "structure": "trigonal prismatic (H)", "r²SCAN+rVV10": {"own_lattice_constant_A": 3.536, "strain_percent": 0.0, "size_of_its_own_step_V": 0.0}}], "each_layer_against_the_one_below": ["parallel", "parallel", "parallel", "parallel"], "lattice_constant_A": {"r²SCAN+rVV10": 3.536, "LDA": 3.465}, "spacings_from_the_bottom_A": {"r²SCAN+rVV10": [3.571, 3.563, 3.563, 3.571], "LDA": [3.335, 3.343, 3.343, 3.335]}, "potential's_step_mV": {"r²SCAN+rVV10": 0.0, "LDA": 0.0, "HSE06-D3(BJ)": 0.0}, "methods_agree_on_its_sign": "too small to tell", "polarisation_pC_per_m": {"r²SCAN+rVV10": 0.0, "LDA": 0.0, "HSE06-D3(BJ)": 0.0}, "rise_of_the_mean_potential_at_the_atoms_from_each_layer_to_the_next_mV": {"r²SCAN+rVV10": [54.9, -47.7, 47.7, -54.9], "LDA": [75.5, -59.0, 59.0, -75.5], "HSE06": [57.1, -48.5, 48.5, -57.1]}, "electrons_moved_up_across_each_gap_1e12_per_cm2": {"r²SCAN+rVV10": [-1.64, 1.58, -1.58, 1.64]}, "gap_eV": {"r²SCAN+rVV10": 1.003, "LDA": 0.778, "HSE06": 1.336}, "valence_and_conduction_edges_against_the_vacuum_above_eV": {"r²SCAN+rVV10": [-5.013, -4.011], "LDA": [-5.034, -4.256], "HSE06": [-5.165, -3.828]}, "their_places": {"r²SCAN+rVV10": ["Γ, with 4%, 24%, 42%, 24% and 4% on the layers from the bottom", "0.60 of the way from Γ to K, with 8%, 28%, 28%, 28% and 8% on the layers from the bottom"], "HSE06": ["Γ, with 5%, 24%, 42%, 24% and 5% on the layers from the bottom", "0.60 of the way from Γ to K, with 8%, 28%, 28%, 28% and 8% on the layers from the bottom"]}, "r²SCAN+rVV10_structure": {"cell_A": [[3.0624, -1.7681, 0.0], [3.0624, 1.7681, 0.0], [0.0, 0.0, 45.0]], "fractional_positions": {"Te": "0.0000 0.0000 0.1416; 0.0000 0.0000 0.2215; 0.6667 0.6667 0.3009; 0.6667 0.6667 0.3809; 0.0000 0.0000 0.4600; 0.0000 0.0000 0.5400; 0.6667 0.6667 0.6191; 0.6667 0.6667 0.6991; 0.0000 0.0000 0.7785; 0.0000 0.0000 0.8584", "Mo": "0.3333 0.3333 0.1816; 0.0000 0.0000 0.3409; 0.3333 0.3333 0.5000; 0.0000 0.0000 0.6591; 0.3333 0.3333 0.8184"}}, "run_times": ["r²SCAN+rVV10 relaxation in VASP, 3 runs (3 atoms): 48 to 163 s each on 8 vCPUs (AMD EPYC, Intel Xeon).", "r²SCAN+rVV10 relaxation in VASP (15 atoms): 930 s on 16 vCPUs (Intel Xeon).", "r²SCAN+rVV10 single point and bands in VASP (15 atoms): 361 s on 32 vCPUs (AMD EPYC).", "rev-vdW-DF2 relaxation in VASP, 2 runs (3 atoms): 57 to 74 s each on 8 vCPUs (AMD EPYC).", "rev-vdW-DF2 relaxation in VASP (15 atoms): 441 s on 16 vCPUs (AMD EPYC).", "rev-vdW-DF2 single point and bands in VASP (15 atoms): 385 s on 16 vCPUs (AMD EPYC).", "rev-vdW-DF2 single point and bands with spin–orbit coupling in VASP (15 atoms): 1,018 s on 32 vCPUs (Intel Xeon).", "optB86b-vdW relaxation in VASP, 2 runs (3 atoms): 52 to 81 s each on 8 vCPUs (AMD EPYC).", "optB86b-vdW relaxation in VASP (15 atoms): 608 s on 16 vCPUs (AMD EPYC).", "optB86b-vdW single point and bands in VASP (15 atoms): 278 s on 16 vCPUs (AMD EPYC).", "LDA relaxation in VASP, 2 runs (3 atoms): 38 to 40 s each on 8 vCPUs (AMD EPYC).", "LDA relaxation in VASP (15 atoms): 635 s on 16 vCPUs (AMD EPYC).", "LDA single point and bands in VASP (15 atoms): 305 s on 16 vCPUs (AMD EPYC).", "r²SCAN+rVV10 single points with spin in VASP (15 atoms): 1,497 s on 16 vCPUs (AMD EPYC).", "r²SCAN+rVV10 single points of the layers, together and alone, in VASP (15 atoms): 562 s on 16 vCPUs (AMD EPYC).", "HSE06-D3(BJ) single point in VASP (15 atoms): 1,739 s on 32 vCPUs (AMD EPYC)."]}